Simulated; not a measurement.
{"formula": "CsSn2Br5", "space_group": "I4/mcm", "property": "Seebeck coefficient against doping and temperature", "of": {"carriers": "electrons"}, "method": {"name": "Boltzmann equation at a constant relaxation time, on HSE06's bands with spin–orbit coupling, as our own script fitted them to its levels and r²SCAN's", "program": "The DFT code and BoltzTraP2 26.3.1", "known_error": "In our only tests with gaps over 1 eV in r²SCAN, on three oxides and TiCoSb, whose gaps reach 2.2 eV, it fell short of all 14 measured coefficients, typically by a third."}, "notes": ["BoltzTraP2 interpolated the bands from 158 k-points that symmetry leaves distinct, and misses further points near the edges by about 1 meV.", "Each mass is that of one parabolic band with as many electrons and the same conductivity or Seebeck coefficient.", "While one sign of carrier conducts, the coefficient depends on how the relaxation time changes with energy, and not on its length. The second set of values has scattering in proportion to the density of states, which in doped crystals missed measurements by more, nearly always falling short, and sometimes had the wrong sign.", "Doping only moves the Fermi level in the static crystal's bands, which is crude at 10²¹ per cm³. Phonon drag and polarons are left out, and whether the crystal can be so doped or so heated isn't calculated.", "The remaining notes are on the crystal's structure and ground state.", "The gap of a halide in r²SCAN+rVV10 is typically 25 to 35% too narrow, by our tests."], "caution": "Some of these results are doubtful; see the notes after them.", "values": {"net_doping_per_cm3": [1e+18, 1e+19, 1e+20, 1e+21], "seebeck_coefficient_microvolt_per_K": {"300 K": [-481, -283, -96, -59], "600 K": [-553, -355, -166, -86], "900 K": [-616, -418, -230, -109]}, "seebeck_coefficient_with_scattering_by_density_of_states_microvolt_per_K": {"300 K": [-457, -262, -80, 15], "600 K": [-520, -322, -126, -12], "900 K": [-560, -362, -167, -42]}, "seebeck_coefficient_by_axis_microvolt_per_K": {"a": {"300 K": [-481, -283, -96, -58], "600 K": [-553, -355, -166, -86], "900 K": [-616, -418, -230, -109]}, "c": {"300 K": [-406, -210, -50, -94], "600 K": [-524, -330, -187, -155], "900 K": [-679, -485, -323, -191]}}, "conductivity_over_relaxation_time_1e18_per_ohm_m_s": {"300 K": [0.066, 0.65, 6.0, 35], "600 K": [0.058, 0.57, 5.3, 34], "900 K": [0.049, 0.49, 4.6, 33]}, "conductivity_over_relaxation_time_by_axis_1e18_per_ohm_m_s": {"a": {"300 K": [0.098, 0.98, 9.0, 52], "600 K": [0.086, 0.86, 8.0, 51], "900 K": [0.074, 0.74, 6.9, 50]}, "c": {"300 K": [0.00031, 0.0028, 0.013, 0.22], "600 K": [0.00017, 0.0016, 0.012, 0.2], "900 K": [0.00016, 0.0016, 0.015, 0.23]}}, "fermi_level_above_the_conduction_band_bottom_eV": {"300 K": [-0.09, -0.02, 0.07, 0.32], "600 K": [-0.22, -0.1, 0.04, 0.3], "900 K": [-0.38, -0.2, 0.0, 0.28]}, "conductivity_mass_in_electron_masses": {"300 K": [0.43, 0.43, 0.47, 0.81], "600 K": [0.49, 0.49, 0.53, 0.82], "900 K": [0.57, 0.57, 0.61, 0.84]}, "seebeck_mass_in_electron_masses": {"300 K": [0.91, 0.89, 0.74, 2.0], "600 K": [0.79, 0.79, 0.77, 1.5], "900 K": [0.86, 0.86, 0.89, 1.3]}, "highest_power_factor_over_relaxation_time_1e10_W_per_m_K2_s": {"300 K": 12, "600 K": 25, "900 K": 40}, "doping_at_that_power_factor_per_cm3": {"300 K": 1e+21, "600 K": 1e+21, "900 K": 1e+21}, "seebeck_coefficient_at_that_power_factor_microvolt_per_K": {"300 K": -59, "600 K": -86, "900 K": -109}, "with_a_coefficient_of_at_least_100_microvolt_per_K": {"highest_power_factor_over_relaxation_time_1e10_W_per_m_K2_s": {"300 K": 7.1, "600 K": 15}, "doping_at_that_power_factor_per_cm3": {"300 K": 4e+19, "600 K": 3e+20}, "seebeck_coefficient_at_that_power_factor_microvolt_per_K": {"300 K": -167, "600 K": -100}}, "gap_of_these_bands_eV": 3.02}, "structure": {"cell": {"a": 8.443, "c": 15.165}, "sites": [["Cs", "4a", 0, 0, 0.25], ["Sn", "8h", 0.1818, 0.6818, 0], ["Br", "4c", 0, 0, 0], ["Br", "16l", 0.1582, 0.6582, 0.3698]], "relaxed_in": "r²SCAN+rVV10", "starting_structure": "a measured one from the Crystallography Open Database"}, "ground_state": {"method": "r²SCAN+rVV10", "program": "dft", "energy_above_hull_meV_per_atom": 0, "magnetic_order": "none"}, "notes_on_the_results": {"notes": ["The bands are r²SCAN's, corrected by a fit to HSE06's own levels at 34 k-points. Near the edges the fit misses a point that is left out of it by about 1 meV, on average.", "The bands have a gap of 3.02 eV, against a gap of 2.56 eV in r²SCAN with spin–orbit coupling.", "Within 0.3 eV of their bottom, the conduction bands have minima at the zone-boundary point k = (0, 0, 1) (one valley). Here k is in the reciprocal axes of the conventional cell. Valleys with a barrier of under 15 meV between them count as one.", "The values without an axis are for grains of all orientations side by side. It can conduct under 5% as well along c as it does at best, so the coefficient there is of little use.", "The highest power factor is sought among the dopings of 10¹⁷ to 10²¹ per cm³ that give the coefficient the carriers' own sign, and leave the Fermi level within 0.5 eV of the gap. At 300, 600 and 900 K it is still rising at one of those limits. At 300 and 600 K its coefficient is under 100 μV/K in size, so the carriers' own conduction of heat would leave a poor thermoelectric."]}, "run_times": {"this_property": ["r²SCAN single point, 2 runs (16 atoms): 9 s (16 k-points) and 16 s (75 k-points) on 4 vCPUs (AMD EPYC).", "r²SCAN single point with band energies, 2 runs (16 atoms, 16 k-points): 6 s (bands at 26 k-points) and 8 s (bands at 38 k-points) on 16 vCPUs (AMD EPYC).", "r²SCAN+SOC single point with band energies, 6 runs (16 atoms, 16 k-points): from 10 s (bands at 4 k-points) to 88 s (bands at 88 k-points) on 16 vCPUs (AMD EPYC), summing to 3.5 min.", "Gaussian-process model of a hybrid's correction to the bands, 3 runs: 1 to 2 s each on 4 vCPUs (AMD EPYC), summing to 4 s.", "HSE06+SOC single point with band energies, 2 runs (16 atoms, 2×2×2 k-mesh, light settings): 72 s (bands at 12 k-points) and 1.7 min (bands at 18 k-points) on 32 vCPUs (AMD EPYC).", "BoltzTraP2, band interpolation and Boltzmann transport (16 atoms, 11 bands, 158 irreducible k-points): 5 s on 4 vCPUs (Intel Xeon).", "BoltzTraP2, band interpolation and search for valleys (16 atoms, 11 bands, 158 irreducible k-points): 2 s on 4 vCPUs (Intel Xeon).", "Together these used 2.6 vCPU-hours."]}}